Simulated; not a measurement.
{"formula": "CrO(PO4)", "space_group": "Cc", "property": "magnetic ordering temperature, exchange couplings and magnons", "method": {"name": "r²SCAN+U (U = 1 eV on Cr) fit to collinear orders' energies, with a classical Monte Carlo", "program": "The DFT code and UppASD 6.0.2", "known_error": "On oxides and fluorides with a U it was mostly too low, and came within a quarter of the measured ordering temperature for 7 of 9 in our first test but only 1 of 11 in a second, where it gave 0.1 to 2 times the measured one, and it was far too high for a ferromagnetic iodide."}, "notes": ["The couplings are from the energies of collinear orders, with the relaxed crystal held. 15 runs were made, in cells of up to 28 atoms. The k-meshes have 24 to 48 points.", "The magnons are from linear spin-wave theory without anisotropy.", "The Curie–Weiss temperature is much rougher than an ordering temperature, and can have the wrong sign where couplings compete.", "A coupling's neighbours are the number of such pairs that an atom of its first site has, on average.", "With the same couplings, quantum spins S would have mean-field and Curie–Weiss temperatures (S + 1)/S times as large as these classical ones.", "With a U the couplings and magnons may still be too strong. Classical spins order too low, which can hide that in the temperature.", "The remaining notes are on the crystal's structure and ground state.", "In our tests on oxides, the gap in r²SCAN with a U missed measured ones by 0.5 eV on average, and was about as often too wide as too narrow.", "r²SCAN+U can choose the wrong magnetic order, or give one to a crystal that really has none."], "caution": "The crystal's structure or ground state is in some doubt; see the notes after the results.", "structure": {"cell": {"a": 7.091, "b": 6.876, "c": 7.782, "beta": 100.24}, "sites": [["Cr", "4a", 0, 0.2066, 0], ["P", "4a", 0.2095, 0.4618, 0.7242], ["O", "4a", 0.0272, 0.4223, 0.148], ["O", "4a", 0.1652, 0.3326, 0.8704], ["O", "4a", 0.1303, 0.0486, 0.0946], ["O", "4a", 0.2712, 0.3365, 0.5807], ["O", "4a", 0.3745, 0.3941, 0.2878]], "relaxed_in": "r²SCAN+U (U = 1 eV on Cr)", "starting_structure": "a calculated one from the Materials Project"}, "values": {"neel_temperature_K": 8.7, "mean_field_temperature_K": 17, "curie_weiss_temperature_K": -13, "model_keeps_the_order": true, "magnon_bandwidth_meV": 9.8, "fastest_magnon_speed_km_per_s": 4.5, "slowest_magnon_speed_km_per_s": 1.9, "mean_spins_with_what_they_induce_μB": {"Cr": 1.0}, "chief_couplings": [{"pair": "Cr–Cr", "distance_Å": 4.82, "neighbours": 2, "spins": "parallel", "J_meV": 0.26}, {"pair": "Cr–Cr", "distance_Å": 4.82, "neighbours": 2, "spins": "opposed", "J_meV": 0.06}, {"pair": "Cr–Cr", "distance_Å": 4.94, "neighbours": 2, "spins": "opposed", "J_meV": -1.79}, {"pair": "Cr–Cr", "distance_Å": 4.94, "neighbours": 2, "spins": "opposed", "J_meV": 0.11}, {"pair": "Cr–Cr", "distance_Å": 5.61, "neighbours": 2, "spins": "parallel", "J_meV": -0.04}, {"pair": "Cr–Cr", "distance_Å": 5.74, "neighbours": 2, "spins": "opposed", "J_meV": -0.33}, {"pair": "Cr–Cr", "distance_Å": 6.88, "neighbours": 2, "spins": "parallel", "J_meV": 0.0}]}, "ground_state": {"method": "r²SCAN+U", "program": "dft", "energy_above_hull_meV_per_atom": 42, "magnetic_order": "antiferromagnetic"}, "notes_on_the_results": {"notes": ["They are fitted to E = −Σ J e·e over pairs of unit vectors, so a positive J favours parallel spins. There are 7 couplings, out to 6.9 Å, which take in those of longer bonds. The fit misses the energies by 0.00 meV per spin, where those energies span 4.0 meV per spin.", "All of one atom's couplings add up to: Cr +4.35 meV. In such a sum each counts as positive where it favours this order. In the model, parallel spins lie 3.9 meV per spin above this order, with the structure held.", "In the model this order is stable against every small turn, so no spiral, canting or other order lies lower.", "The remaining notes are on the crystal's structure and ground state.", "The crystal's relaxation moved far from the starting structure.", "Another structure of this formula, one from the Materials Project in space group P4/n, lies 15 meV per atom below the crystal."]}, "run_times": {"this_property": ["r²SCAN+U single point, 13 runs (28 atoms, spin-polarised): from 12 s (24 k-points) to 49 s (30 k-points) on 16 vCPUs, summing to 5.2 min.", "r²SCAN+U single point, 2 runs (14 atoms, 48 k-points, spin-polarised): 22 to 28 s each on 4 vCPUs (Intel Xeon).", "UppASD, classical Heisenberg Monte Carlo temperature scan with the model's ground state and spin waves (4 spins and 28 couplings per cell, supercells of some thousands of spins): 22 s on 16 vCPUs (AMD EPYC).", "Together these used 92 vCPU-minutes."]}}